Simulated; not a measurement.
{"formula": "ZrSnO4", "space_group": "Cmmm", "property": "electric field gradients and quadrupole couplings", "method": {"name": "r²SCAN", "program": "dft", "known_error": "In our tests on 74 crystals, 83 quadrupole couplings of various elements lay typically 10% from the measured ones, and within 25% four times in five, though small ones can be far off."}, "notes": ["The gradients are for atoms at rest. Vzz is the tensor's principal value of largest size. A coupling is the size of eQVzz/h, for the isotope's tabulated quadrupole moment Q (Stone, IAEA, INDC(NDS)-0833, 2021). A site's number counts its element's sites in the structure's order.", "Spin–orbit coupling is left out, which can move the gradients at and beside Sn. In our tests it moved some heavy elements' by next to nothing, and Bi's in Bi₂Se₃ by over half.", "The remaining notes are on the crystal's structure and ground state.", "The gap in r²SCAN is typically 20 to 30% too narrow, by our tests."], "caution": "Some of these results are doubtful; see the notes after them.", "values": {"sites": {"Zr": {"Vzz_1e21_V_per_m2": -5.11, "asymmetry": 0.86, "isotope": "91Zr", "quadrupole_coupling_size_MHz": 21.7, "highest_NQR_line_MHz": 5.88}, "Sn": {"Vzz_1e21_V_per_m2": 6.03, "asymmetry": 0.84}, "O1": {"Vzz_1e21_V_per_m2": 5.87, "asymmetry": 0.22, "Vzz_axis": "along a (towards a neighbouring Sn)", "isotope": "17O", "quadrupole_coupling_size_MHz": 3.63, "highest_NQR_line_MHz": 1.08}, "O2": {"Vzz_1e21_V_per_m2": -7.51, "asymmetry": 0.76, "Vzz_axis": "along a", "isotope": "17O", "quadrupole_coupling_size_MHz": 4.65, "highest_NQR_line_MHz": 1.28}}}, "structure": {"cell": {"a": 6.799, "b": 6.866, "c": 3.218}, "sites": [["Zr", "2a", 0, 0, 0], ["Sn", "2c", 0.5, 0, 0.5], ["O", "4h", 0.1965, 0, 0.5], ["O", "4i", 0, 0.3076, 0]], "relaxed_in": "r²SCAN", "starting_structure": "a calculated one from the Alexandria database"}, "ground_state": {"method": "r²SCAN", "program": "dft", "energy_above_hull_meV_per_atom": 41, "magnetic_order": "none"}, "notes_on_the_results": {"notes": ["By Löwdin's projections, O1's p orbital along the axis of Vzz holds 1.58 electrons, and the two across it 1.73 each on average; O2's p orbital along the axis of Vzz holds 1.82 electrons, and the two across it 1.62 each on average. These counts move charge from anions to cations, so they compare only between sites with like neighbours, and to about 0.03 electron. In our tests an imbalance of under 0.2 electron followed the gradient poorly.", "Where the asymmetry is near 1, Vzz's sign and axis say little.", "The remaining notes are on the crystal's structure and ground state.", "Learned potentials relaxed some other structures of this formula and put them higher, and DFT didn't calculate them, so one may still be lower."]}, "run_times": {"this_property": ["r²SCAN single point with electric field gradients (6 atoms, 512 k-points): 6 s on 4 vCPUs (AMD EPYC).", "r²SCAN single point (6 atoms, 512 k-points): 6 s on 4 vCPUs (AMD EPYC).", "Together these used 48 vCPU-seconds."]}}